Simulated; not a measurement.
{"formula": "ScTi2W", "space_group": "P4/mmm", "property": "electric field gradients and quadrupole couplings", "method": {"name": "r²SCAN", "program": "dft", "known_error": "In our tests on 74 crystals, none a known magnet or with a U, 83 quadrupole couplings lay typically 10% from the measured ones, but small ones can be far off, and in four salts with nearly degenerate d orbitals Fe's Mössbauer splittings were mostly 1.6 to 3 times too large."}, "notes": ["The gradients are for atoms at rest. Vzz is the tensor's principal value of largest size. A coupling is the size of eQVzz/h, for the isotope's tabulated quadrupole moment Q (Stone, IAEA, INDC(NDS)-0833, 2021).", "Spin–orbit coupling is left out, which can move the gradients at and beside W. In our tests it moved some heavy elements' by next to nothing, and Bi's in Bi₂Se₃ by over half.", "We haven't compared a gradient at W with measurement, so the known error doesn't cover it.", "The gradients are those of the magnetic state, whose order, uneven filling of the orbitals or slight distortion can give a site a gradient or an asymmetry that the structure's symmetry forbids. Where it makes a site's atoms differ, the largest is given. An NQR line leaves out the hyperfine field of that order, which would split it.", "The remaining notes are on the crystal's structure and ground state.", "r²SCAN can give a metal moments that are too large, or that the real one lacks, and can choose the wrong order."], "caution": "Some of these results are doubtful; see the notes after them.", "structure": {"cell": {"a": 3.272, "c": 6.932}, "sites": [["Sc", "1a", 0, 0, 0], ["Ti", "2h", 0.5, 0.5, 0.2957], ["W", "1b", 0, 0, 0.5]], "relaxed_in": "r²SCAN", "starting_structure": "a calculated one from the Alexandria database"}, "values": {"sites": {"Sc": {"Vzz_1e21_V_per_m2": -1.71, "asymmetry": 0.0, "Vzz_axis": "along c", "isotope": "45Sc", "quadrupole_coupling_size_MHz": 9.12, "highest_NQR_line_MHz": 1.95}, "Ti": {"Vzz_1e21_V_per_m2": 1.58, "asymmetry": 0.0, "isotope": "49Ti", "quadrupole_coupling_size_MHz": 9.45, "highest_NQR_line_MHz": 2.03}, "W": {"Vzz_1e21_V_per_m2": 14.5, "asymmetry": 0.0}}}, "ground_state": {"method": "r²SCAN", "program": "dft", "energy_above_hull_meV_per_atom": 114, "magnetic_order": "ferromagnetic", "kind_of_order_is_decided_in_this_method": false}, "notes_on_the_results": {"notes": ["At Ti and W, a coarser mesh of k-points may change the gradient by up to a quarter, or by 0.04 × 10²¹ V/m² where it is small.", "The remaining notes are on the crystal's structure and ground state.", "The magnetic order is undecided, since the lowest states are too close to rank with confidence."]}, "run_times": {"this_property": ["r²SCAN single point with electric field gradients, 2 runs (4 atoms, spin-polarised): 15 s (5,184 k-points) and 42 s (13,750 k-points) on 16 vCPUs (AMD EPYC)."]}}